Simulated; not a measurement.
{"formula": "AgBi2SbO6", "space_group": "R3", "property": "dielectric response", "method": {"name": "r²SCAN perturbation theory, at 0 K", "program": "dft", "known_error": "In our tests of r²SCAN on salts of Pb or Bi, without spin–orbit coupling, the static permittivity was typically 17% from the measured one and up to 68% (12 crystals), and no electronic permittivity under 10 was compared with a measurement."}, "notes": ["r²SCAN can greatly overstate the polar distortion of a salt of Pb or Bi, and the frequencies and the static permittivity may then be well off.", "The indices and the reflectance, at normal incidence, hold well below the gap and above the vibrations, and the polarisability is by Clausius and Mossotti's relation. A single permittivity is a mean over directions, and the single index and the reflectance follow from the mean electronic permittivity. The principal indices are listed lowest first, and the birefringence is their spread.", "Tensors have x along a and y in the plane of a and b, and a Born tensor is that of the atom at its site's listed position, with a row for each direction of the field. An element's sites are numbered in the structure's order.", "The listed frequencies are harmonic, at Γ and transverse, with each degenerate set given once. Stability away from Γ wasn't calculated.", "The remaining notes are on the crystal's structure and ground state.", "r²SCAN puts Cu's and Ag's filled d levels too high, so such a compound's gap is typically 0.8 to 1.5 eV too narrow, and can close.", "With spin–orbit coupling a gap in r²SCAN is usually too narrow, so it needn't be nearer the real one than the gap without."], "caution": "Some of these results are doubtful; see the notes after them.", "structure": {"cell": {"a": 5.919, "c": 14.529}, "sites": [["Ag", "3a", 0, 0, 0], ["Bi", "3a", 0, 0, 0.2413], ["Bi", "3a", 0, 0, 0.7535], ["Sb", "3a", 0, 0, 0.4536], ["O", "9b", -0.003, 0.7442, 0.3583], ["O", "9b", 0.0143, 0.4111, 0.1855]], "relaxed_in": "r²SCAN", "starting_structure": "a calculated one from the Alexandria database"}, "values": {"static_permittivity": 31.0, "electronic_permittivity": 5.51, "ionic_permittivity": 25.4, "refractive_index": 2.35, "principal_refractive_indices": [2.291, 2.376, 2.376], "birefringence": 0.086, "reflectance_below_the_gap": 0.162, "electronic_polarisability_Å3_per_formula_unit": 21.1, "static_permittivity_tensor": [[35.3, 0, 0], [0, 35.3, 0], [0, 0, 22.3]], "electronic_permittivity_tensor": [[5.65, 0, 0], [0, 5.65, 0], [0, 0, 5.25]], "born_charges_e": [{"site": "Ag", "mean": 1.3, "tensor": [[1.57, -0.01, 0], [0.01, 1.57, 0], [0, 0, 0.77]]}, {"site": "Bi1", "mean": 4.69, "tensor": [[4.39, -0.31, 0], [0.31, 4.39, 0], [0, 0, 5.3]]}, {"site": "Bi2", "mean": 4.78, "tensor": [[5.33, 0.41, 0], [-0.41, 5.33, 0], [0, 0, 3.69]]}, {"site": "Sb", "mean": 4.42, "tensor": [[4.55, -0.13, 0], [0.13, 4.55, 0], [0, 0, 4.16]]}, {"site": "O1", "mean": -2.55, "tensor": [[-2.73, 0.77, -0.87], [0.58, -2.35, 0.49], [-0.72, 0.23, -2.57]]}, {"site": "O2", "mean": -2.51, "tensor": [[-2.88, -0.3, -0.59], [-0.14, -2.59, 0.6], [-0.55, 0.76, -2.07]]}], "infrared_active_frequencies_cm-1": [54, 79, 93, 107, 144, 160, 217, 231, 305, 306, 337, 354, 394, 473, 475, 556, 574, 624], "permittivity_that_each_adds": [0.31, 5.65, 0.11, 0.95, 8.74, 3.79, 0.06, 0.6, 0.03, 1.75, 1.52, 1.25, 0.14, 0.14, 0.03, 0.37, 0.01, 0.0], "other_optical_frequencies_cm-1": [], "highest_polar_longitudinal_frequency_cm-1": 625}, "ground_state": {"method": "r²SCAN", "program": "dft", "energy_above_hull_meV_per_atom": 71, "magnetic_order": "none"}, "notes_on_the_results": {"notes": ["The k-mesh may be coarse for the vibrations. It wasn't refined further, since a small error in their forces would change the static permittivity by under 4%.", "Of the 25.4 that the ions add to the mean permittivity, 8.74 comes from the vibration at 144 cm⁻¹ (kinetic energy 39% Bi, 29% O and 23% Sb), 5.65 from that at 79 cm⁻¹ (78% Bi and 10% Ag) and 3.79 from that at 160 cm⁻¹ (47% O, 34% Bi and 19% Sb). The lowest vibration that adds 0.1 or more is at 54 cm⁻¹ (83% Ag and 11% Bi), and adds 0.31. The polar vibrations' mean frequency, weighted by what each adds and taken over inverse squares, is 121 cm⁻¹.", "The lowest optical vibration's kinetic energy is 83% Ag and 11% Bi, and the highest one's 100% O.", "In this method a strain lowers the structure's energy, so it is mechanically unstable, and these values are for it undistorted."]}, "run_times": {"this_property": ["r²SCAN DFPT Γ-point phonons, permittivity and Born charges with their ground state (10 atoms, 4×4×4 k-mesh, further k-points of its own for the field's response): 30 s on 16 vCPUs (Intel Xeon)."]}}